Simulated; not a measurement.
{"formula": "Sr2CaAl2P4", "space_group": "C2/m", "property": "band gap", "method": {"name": "HSE06, without phonons or spin–orbit coupling, but for the values that name the coupling", "program": "dft", "known_error": "In our tests on 150 semiconductors to which it gave 1 to 4 eV, HSE06 missed the measured gap by 0.3 eV on average, and was up to about 1 eV too narrow in ionic ones."}, "notes": ["HSE06's band edges were sought on its k-mesh, at points where the ground state's bands lie at or near their edges, and where its own levels pointed to a narrower gap. So a place that symmetry doesn't fix is usually taken from those bands, and is only rough.", "Coordinates of k are in the reciprocal axes of the conventional cell."], "structure": {"cell": {"a": 15.344, "b": 3.957, "c": 7.379, "beta": 110.17}, "sites": [["Sr", "4i", 0.1214, 0, 0.5407], ["Ca", "2a", 0, 0, 0], ["Al", "4i", 0.3286, 0, 0.0207], ["P", "4i", 0.2135, 0, 0.1871], ["P", "4i", 0.4729, 0, 0.2561]], "relaxed_in": "r²SCAN", "starting_structure": "a calculated one from the Alexandria database"}, "values": {"band_gap_eV": 1.02, "gap_type": "indirect", "valence_top_at": "near k = (1, 0.13, 0)", "conduction_bottom_at": "zone-boundary point k = (1, 0, 0)", "least_direct_gap_eV": 1.12, "least_direct_gap_at": "zone-boundary point k = (1, 0, 0)", "band_gap_with_spin_orbit_eV": 1.02}, "ground_state": {"method": "r²SCAN", "program": "dft", "energy_above_hull_meV_per_atom": 49, "band_gap_eV": 0.71, "magnetic_order": "none"}, "notes_on_the_results": {"notes": ["At their nearest, the two edges' k-points lie 0.21 Å⁻¹ apart.", "Spin–orbit coupling doesn't change the gap in r²SCAN on this structure, and so is taken not to change HSE06's."]}, "run_times": {"this_property": ["HSE06 single point with band energies (9 atoms, 80 k-points, bands at 3 k-points): 19 s on 16 vCPUs (AMD EPYC).", "r²SCAN+SOC single point with band energies (9 atoms, 80 k-points, with a search for the band edges over many further k-points): 16 s on 16 vCPUs (AMD EPYC).", "Together these used 9.3 vCPU-minutes.", "Of these, the runs added for a study of the band edges with spin–orbit coupling (methods run: r²SCAN+SOC) used 4.3 vCPU-minutes.", "A calculation may also rest on runs that weren't added for it."]}}